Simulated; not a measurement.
{"material": "monolayer WSe₂ on Re(10-10)", "family": "contacts to monolayer semiconductors", "design": {"channel": "WSe2", "contact": "Re", "face": "(10-10)"}, "system": "monolayer WSe₂ on Re(10-10)", "channel": "WSe₂", "contact": "Re", "contact_structure": "hcp", "contact_face": "(10-10)", "method": "One unstrained sheet on a slab of the contact, relaxed in r²SCAN+rVV10 by our DFT code, with 0.1 eV of Gaussian smearing, from a structure that the learned potential PET-MAD had chosen and relaxed. The free sheet's HSE06 band edges, with spin–orbit shifts from r²SCAN in VASP, are placed by the electrostatic potential at the sheet's innermost atoms. The values are the cells' weighted mean.", "check_against_measurements": {"summary": "Against published spectra of 18 monolayers on clean conductors (such as those of Bruix et al.), hole barriers were 0.20 eV off (root mean square, and 0.64 at worst), and the change from one channel to another 0.13 eV off, while three monolayer transistors' electron barriers (Xing et al. and Liu et al.) were 0.16 to 0.63 eV under the calculated ones. The change from one contact to another is much less sure: in those spectra it was 0.23 eV off, no better than predicting no change (0.20), and in devices, mostly of thicker flakes that were calculated as one sheet, it was 0.34 eV off against 0.42, a gain that rests on one laboratory's series, with only 5 of 14 large calculated changes measured at half their size or more. One more measured contact gave no result, as its relaxation didn't settle. A later comparison, with one spectrum each of MoSSe, WSSe, PtTe₂, phosphorene, arsenene and PbI₂ (such as that of Sakano et al.), was worse: their hole barriers were 0.38 eV off (0.73 for phosphorene), and a change of channel 0.41 eV, against 0.73 for predicting none. Beyond those, only the dichalcogenides of Mo and W, PtSe₂, InSe and GaSe were compared. The other properties, the metallic compounds and most of the other contacts weren't.", "properties": {"electron barrier": {"bar": "missed, with an error of 0.23 eV in a change of contact in spectra, against 0.20 for predicting no change, though it met the bar in devices and, over all the spectra, for a change of channel", "least_change_taken_as_resolved": "0.45 eV"}, "hole barrier": {"bar": "missed, with an error of 0.23 eV in a change of contact in spectra, against 0.20 for predicting no change, though it met the bar in devices and, over all the spectra, for a change of channel", "least_change_taken_as_resolved": "0.45 eV"}}, "failed": {"a barrier's change between two contacts, against spectra": "an error in a change of 0.23 eV, against a bar of 0.40 and 0.20 for predicting no change, though it beat that against devices"}}, "limits": "This is an ideal, clean and static contact to an undoped sheet, unlike a metal that is evaporated straight onto one. The free sheet's edges are moved rigidly, which leaves out the contact's screening of the gap and the mixing of their states. Barriers read from transistors can be far lower. Only pure Fe, Co and Ni have spin, and no charge density wave is looked for, though a contact's free top layer can relax into one. The sheet can shift one thin slab's work function by up to about 0.3 eV.", "caution": "Some of these results are doubtful; see the notes after them.", "definitions": "The electron barrier is the sheet's conduction edge less the Fermi level, and the hole barrier the Fermi level less its valence edge. The spacing is between the two facing planes of atoms. The work of separation parts the two without letting either relax.", "free_sheet": {"structure": "2H", "lattice_A": [3.299, 3.299], "ionisation_energy_eV": 5.229, "electron_affinity_eV": 3.48}, "values": {"electron_barrier_eV": 0.753, "hole_barrier_eV": 0.996, "work_function_of_slab_underside_eV": 4.85, "vacuum_level_change_on_adding_sheet_eV": -0.639, "rigid_work_of_separation_J_per_m2": 1.325, "spacing_between_outer_planes_A": 2.435}, "cells": [{"contact_thickness": "8 planes", "contact_strains": [0.0382, -0.0121], "area_A2": 75.39, "weight": 0.5, "values": {"electron_barrier_eV": 0.756, "hole_barrier_eV": 0.994, "work_function_of_slab_underside_eV": 4.86, "vacuum_level_change_on_adding_sheet_eV": -0.647, "rigid_work_of_separation_J_per_m2": 1.334, "spacing_between_outer_planes_A": 2.432}, "largest_force_eV_per_A": 0.031, "structure_from_learned_potential": {"cell_A": [[0.0, 5.714, 0.0], [-13.195, 0.0, 0.0], [0.0, 0.0, 27.472]], "symbols": ["W", "Se", "Se", "W", "Se", "Se", "W", "Se", "Se", "W", "Se", "Se", "W", "Se", "Se", "W", "Se", "Se", "W", "Se", "Se", "W", "Se", "Se", "Re", "Re", "Re", "Re", "Re", "Re", "Re", "Re", "Re", "Re", "Re", "Re", "Re", "Re", "Re", "Re", "Re", "Re", "Re", "Re", "Re", "Re", "Re", "Re", "Re", "Re", "Re", "Re", "Re", "Re", "Re", "Re", "Re", "Re", "Re", "Re", "Re", "Re", "Re", "Re", "Re", "Re", "Re", "Re", "Re", "Re", "Re", "Re"], "positions_A": [[-12.194, 3.88, 18.791], [-12.213, 5.783, 20.462], [-12.263, 5.769, 17.114], [-13.873, 6.734, 18.804], [-13.858, 8.647, 20.455], [-13.829, 8.626, 17.115], [-8.916, 3.866, 18.815], [-8.91, 5.796, 20.444], [-8.91, 5.764, 17.118], [-10.578, 6.736, 18.774], [-10.567, 8.625, 20.472], [-10.524, 8.632, 17.12], [-5.64, 3.878, 18.778], [-5.619, 5.775, 20.462], [-5.558, 5.77, 17.112], [-7.246, 6.738, 18.771], [-7.26, 8.625, 20.469], [-7.323, 8.628, 17.109], [-2.312, 3.878, 18.774], [-2.315, 5.769, 20.472], [-2.326, 5.779, 17.124], [-3.96, 6.729, 18.809], [-3.973, 8.651, 20.448], [-3.987, 8.624, 17.115], [-8.786, 2.854, 14.693], [-4.372, 2.857, 14.667], [-0.025, 2.854, 14.671], [-8.802, 0.004, 14.662], [-4.419, -0.003, 14.686], [0.023, -0.005, 14.678], [-6.597, 4.288, 13.926], [-2.197, 4.303, 13.924], [-10.99, 4.286, 13.929], [-6.593, 1.44, 13.925], [-2.199, 1.429, 13.929], [-10.993, 1.444, 13.925], [-8.797, 4.285, 12.384], [-4.398, 4.285, 12.384], [0.0, 4.285, 12.384], [-8.797, 1.428, 12.384], [-4.398, 1.428, 12.384], [0.0, 1.428, 12.384], [-6.598, 5.714, 11.617], [-2.199, 5.714, 11.617], [-10.996, 5.714, 11.617], [-6.598, 2.857, 11.617], [-2.199, 2.857, 11.617], [-10.996, 2.857, 11.617], [-8.797, 5.714, 9.968], [-4.398, 5.714, 9.968], [0.0, 5.714, 9.968], [-8.797, 2.857, 9.968], [-4.398, 2.857, 9.968], [0.0, 2.857, 9.968], [-6.598, 1.428, 9.187], [-2.199, 1.428, 9.187], [-10.996, 1.428, 9.187], [-6.598, 4.285, 9.187], [-2.199, 4.285, 9.187], [-10.996, 4.285, 9.187], [-8.797, 1.428, 7.6], [-4.398, 1.428, 7.6], [0.0, 1.428, 7.6], [-8.797, 4.285, 7.6], [-4.398, 4.285, 7.6], [0.0, 4.285, 7.6], [-6.598, 2.857, 7.0], [-2.199, 2.857, 7.0], [-10.996, 2.857, 7.0], [-6.598, 5.714, 7.0], [-2.199, 5.714, 7.0], [-10.996, 5.714, 7.0]]}, "structure_after_dft": {"cell_A": [[0.0, 5.714, 0.0], [-13.195, 0.0, 0.0], [0.0, 0.0, 27.472]], "symbols": ["W", "Se", "Se", "W", "Se", "Se", "W", "Se", "Se", "W", "Se", "Se", "W", "Se", "Se", "W", "Se", "Se", "W", "Se", "Se", "W", "Se", "Se", "Re", "Re", "Re", "Re", "Re", "Re", "Re", "Re", "Re", "Re", "Re", "Re", "Re", "Re", "Re", "Re", "Re", "Re", "Re", "Re", "Re", "Re", "Re", "Re", "Re", "Re", "Re", "Re", "Re", "Re", "Re", "Re", "Re", "Re", "Re", "Re", "Re", "Re", "Re", "Re", "Re", "Re", "Re", "Re", "Re", "Re", "Re", "Re"], "positions_A": [[-12.167, 3.852, 18.779], [-12.211, 5.764, 20.43], [-12.248, 5.757, 17.102], [-13.895, 6.698, 18.793], [-13.851, 8.628, 20.425], [-13.833, 8.613, 17.117], [-8.917, 3.835, 18.798], [-8.909, 5.777, 20.419], [-8.906, 5.754, 17.119], [-10.571, 6.743, 18.764], [-10.555, 8.611, 20.464], [-10.518, 8.613, 17.053], [-5.648, 3.863, 18.772], [-5.613, 5.76, 20.439], [-5.567, 5.758, 17.086], [-7.241, 6.734, 18.764], [-7.264, 8.613, 20.452], [-7.309, 8.614, 17.062], [-2.311, 3.893, 18.769], [-2.315, 5.754, 20.478], [-2.327, 5.757, 17.06], [-3.939, 6.694, 18.798], [-3.97, 8.632, 20.424], [-3.98, 8.612, 17.121], [-8.79, 2.847, 14.701], [-4.362, 2.852, 14.632], [-0.047, 2.851, 14.646], [-8.807, -0.003, 14.619], [-4.43, -0.009, 14.684], [0.045, -0.008, 14.668], [-6.596, 4.299, 13.928], [-2.198, 4.308, 13.92], [-10.997, 4.297, 13.93], [-6.596, 1.445, 13.926], [-2.198, 1.439, 13.931], [-10.998, 1.448, 13.923], [-8.797, 4.285, 12.372], [-4.398, 4.285, 12.372], [0.0, 4.285, 12.372], [-8.797, 1.428, 12.372], [-4.398, 1.428, 12.372], [0.0, 1.428, 12.372], [-6.598, 5.714, 11.637], [-2.199, 5.714, 11.637], [-10.996, 5.714, 11.637], [-6.598, 2.857, 11.637], [-2.199, 2.857, 11.637], [-10.996, 2.857, 11.637], [-8.797, 5.714, 9.989], [-4.398, 5.714, 9.989], [0.0, 5.714, 9.989], [-8.797, 2.857, 9.989], [-4.398, 2.857, 9.989], [0.0, 2.857, 9.989], [-6.598, 1.428, 9.258], [-2.199, 1.428, 9.258], [-10.996, 1.428, 9.258], [-6.598, 4.285, 9.258], [-2.199, 4.285, 9.258], [-10.996, 4.285, 9.258], [-8.797, 1.428, 7.638], [-4.398, 1.428, 7.638], [0.0, 1.428, 7.638], [-8.797, 4.285, 7.638], [-4.398, 4.285, 7.638], [0.0, 4.285, 7.638], [-6.598, 2.857, 7.035], [-2.199, 2.857, 7.035], [-10.996, 2.857, 7.035], [-6.598, 5.714, 7.035], [-2.199, 5.714, 7.035], [-10.996, 5.714, 7.035]]}}, {"contact_thickness": "10 planes", "contact_strains": [0.0382, -0.0121], "area_A2": 75.39, "weight": 0.5, "values": {"electron_barrier_eV": 0.751, "hole_barrier_eV": 0.998, "work_function_of_slab_underside_eV": 4.84, "vacuum_level_change_on_adding_sheet_eV": -0.63, "rigid_work_of_separation_J_per_m2": 1.316, "spacing_between_outer_planes_A": 2.438}, "largest_force_eV_per_A": 0.025, "structure_from_learned_potential": {"cell_A": [[0.0, 5.714, 0.0], [-13.195, 0.0, 0.0], [0.0, 0.0, 29.852]], "symbols": ["W", "Se", "Se", "W", "Se", "Se", "W", "Se", "Se", "W", "Se", "Se", "W", "Se", "Se", "W", "Se", "Se", "W", "Se", "Se", "W", "Se", "Se", "Re", "Re", "Re", "Re", "Re", "Re", "Re", "Re", "Re", "Re", "Re", "Re", "Re", "Re", "Re", "Re", "Re", "Re", "Re", "Re", "Re", "Re", "Re", "Re", "Re", "Re", "Re", "Re", "Re", "Re", "Re", "Re", "Re", "Re", "Re", "Re", "Re", "Re", "Re", "Re", "Re", "Re", "Re", "Re", "Re", "Re", "Re", "Re", "Re", "Re", "Re", "Re", "Re", "Re", "Re", "Re", "Re", "Re", "Re", "Re"], "positions_A": [[-12.196, 3.88, 21.171], [-12.214, 5.783, 22.842], [-12.265, 5.769, 19.494], [-13.874, 6.734, 21.184], [-13.86, 8.647, 22.835], [-13.83, 8.626, 19.494], [-8.917, 3.867, 21.196], [-8.912, 5.796, 22.824], [-8.912, 5.765, 19.497], [-10.58, 6.736, 21.154], [-10.568, 8.625, 22.852], [-10.526, 8.632, 19.501], [-5.642, 3.878, 21.158], [-5.621, 5.775, 22.841], [-5.56, 5.77, 19.492], [-7.248, 6.738, 21.15], [-7.262, 8.625, 22.848], [-7.325, 8.628, 19.489], [-2.314, 3.878, 21.154], [-2.317, 5.769, 22.852], [-2.328, 5.779, 19.505], [-3.962, 6.73, 21.19], [-3.975, 8.651, 22.827], [-3.988, 8.624, 19.494], [-8.785, 2.855, 17.068], [-4.371, 2.857, 17.044], [-0.025, 2.854, 17.048], [-8.802, 0.004, 17.039], [-4.418, -0.003, 17.062], [0.024, -0.005, 17.055], [-6.597, 4.288, 16.302], [-2.197, 4.303, 16.298], [-10.989, 4.286, 16.305], [-6.593, 1.44, 16.301], [-2.199, 1.428, 16.304], [-10.993, 1.444, 16.3], [-8.797, 4.285, 14.763], [-4.398, 4.285, 14.763], [0.0, 4.285, 14.763], [-8.797, 1.428, 14.763], [-4.398, 1.428, 14.763], [0.0, 1.428, 14.763], [-6.598, 5.714, 13.977], [-2.199, 5.714, 13.977], [-10.996, 5.714, 13.977], [-6.598, 2.857, 13.977], [-2.199, 2.857, 13.977], [-10.996, 2.857, 13.977], [-8.797, 5.714, 12.351], [-4.398, 5.714, 12.351], [0.0, 5.714, 12.351], [-8.797, 2.857, 12.351], [-4.398, 2.857, 12.351], [0.0, 2.857, 12.351], [-6.598, 1.428, 11.602], [-2.199, 1.428, 11.602], [-10.996, 1.428, 11.602], [-6.598, 4.285, 11.602], [-2.199, 4.285, 11.602], [-10.996, 4.285, 11.602], [-8.797, 1.428, 9.979], [-4.398, 1.428, 9.979], [0.0, 1.428, 9.979], [-8.797, 4.285, 9.979], [-4.398, 4.285, 9.979], [0.0, 4.285, 9.979], [-6.598, 2.857, 9.191], [-2.199, 2.857, 9.191], [-10.996, 2.857, 9.191], [-6.598, 5.714, 9.191], [-2.199, 5.714, 9.191], [-10.996, 5.714, 9.191], [-8.797, 2.857, 7.6], [-4.398, 2.857, 7.6], [0.0, 2.857, 7.6], [-8.797, 5.714, 7.6], [-4.398, 5.714, 7.6], [0.0, 5.714, 7.6], [-6.598, 4.285, 7.0], [-2.199, 4.285, 7.0], [-10.996, 4.285, 7.0], [-6.598, 1.428, 7.0], [-2.199, 1.428, 7.0], [-10.996, 1.428, 7.0]]}, "structure_after_dft": {"cell_A": [[0.0, 5.714, 0.0], [-13.195, 0.0, 0.0], [0.0, 0.0, 29.852]], "symbols": ["W", "Se", "Se", "W", "Se", "Se", "W", "Se", "Se", "W", "Se", "Se", "W", "Se", "Se", "W", "Se", "Se", "W", "Se", "Se", "W", "Se", "Se", "Re", "Re", "Re", "Re", "Re", "Re", "Re", "Re", "Re", "Re", "Re", "Re", "Re", "Re", "Re", "Re", "Re", "Re", "Re", "Re", "Re", "Re", "Re", "Re", "Re", "Re", "Re", "Re", "Re", "Re", "Re", "Re", "Re", "Re", "Re", "Re", "Re", "Re", "Re", "Re", "Re", "Re", "Re", "Re", "Re", "Re", "Re", "Re", "Re", "Re", "Re", "Re", "Re", "Re", "Re", "Re", "Re", "Re", "Re", "Re"], "positions_A": [[-12.17, 3.86, 21.149], [-12.213, 5.773, 22.801], [-12.252, 5.767, 19.47], [-13.896, 6.709, 21.164], [-13.853, 8.637, 22.797], [-13.835, 8.622, 19.484], [-8.919, 3.845, 21.169], [-8.911, 5.786, 22.789], [-8.908, 5.763, 19.487], [-10.573, 6.749, 21.133], [-10.558, 8.62, 22.833], [-10.52, 8.622, 19.427], [-5.649, 3.87, 21.141], [-5.615, 5.768, 22.809], [-5.566, 5.767, 19.456], [-7.243, 6.741, 21.134], [-7.266, 8.621, 22.821], [-7.312, 8.623, 19.434], [-2.313, 3.898, 21.14], [-2.317, 5.763, 22.848], [-2.329, 5.767, 19.437], [-3.942, 6.705, 21.17], [-3.973, 8.642, 22.795], [-3.981, 8.621, 19.488], [-8.789, 2.845, 17.064], [-4.365, 2.85, 16.998], [-0.044, 2.848, 17.012], [-8.806, -0.005, 16.985], [-4.429, -0.012, 17.047], [0.043, -0.011, 17.032], [-6.595, 4.299, 16.29], [-2.197, 4.311, 16.281], [-10.999, 4.297, 16.291], [-6.596, 1.446, 16.287], [-2.198, 1.439, 16.291], [-10.999, 1.449, 16.284], [-8.797, 4.285, 14.734], [-4.398, 4.285, 14.734], [0.0, 4.285, 14.734], [-8.797, 1.428, 14.734], [-4.398, 1.428, 14.734], [0.0, 1.428, 14.734], [-6.598, 5.714, 13.99], [-2.199, 5.714, 13.99], [-10.996, 5.714, 13.99], [-6.598, 2.857, 13.99], [-2.199, 2.857, 13.99], [-10.996, 2.857, 13.99], [-8.797, 5.714, 12.365], [-4.398, 5.714, 12.365], [0.0, 5.714, 12.365], [-8.797, 2.857, 12.365], [-4.398, 2.857, 12.365], [0.0, 2.857, 12.365], [-6.598, 1.428, 11.635], [-2.199, 1.428, 11.635], [-10.996, 1.428, 11.635], [-6.598, 4.285, 11.635], [-2.199, 4.285, 11.635], [-10.996, 4.285, 11.635], [-8.797, 1.428, 10.0], [-4.398, 1.428, 10.0], [0.0, 1.428, 10.0], [-8.797, 4.285, 10.0], [-4.398, 4.285, 10.0], [0.0, 4.285, 10.0], [-6.598, 2.857, 9.268], [-2.199, 2.857, 9.268], [-10.996, 2.857, 9.268], [-6.598, 5.714, 9.268], [-2.199, 5.714, 9.268], [-10.996, 5.714, 9.268], [-8.797, 2.857, 7.665], [-4.398, 2.857, 7.665], [0.0, 2.857, 7.665], [-8.797, 5.714, 7.665], [-4.398, 5.714, 7.665], [0.0, 5.714, 7.665], [-6.598, 4.285, 7.037], [-2.199, 4.285, 7.037], [-10.996, 4.285, 7.037], [-6.598, 1.428, 7.037], [-2.199, 1.428, 7.037], [-10.996, 1.428, 7.037]]}}], "notes_on_the_results": {"notes": ["the sheet is chemically bound, by over 1 J/m², so mixed states may lie in its gap, and the barriers only say where the free sheet's edges would lie"]}, "run_times": ["starting structure from the learned potential PET-MAD, 2 runs (72 to 84 atoms): 42 to 46 s each on 16 vCPUs (AMD EPYC).", "r²SCAN+rVV10 relaxation in our DFT code, 2 runs (72 to 84 atoms): 409 to 451 s each on 16 vCPUs (AMD EPYC).", "r²SCAN+rVV10 single point in our DFT code, 2 runs (72 to 84 atoms): 122 to 166 s each on 60 vCPUs (Intel Xeon).", "r²SCAN+rVV10 single points on the whole and its two parts in our DFT code, 2 runs (72 to 84 atoms): 249 to 296 s each on 16 vCPUs (AMD EPYC)."]}